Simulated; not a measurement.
{"formula": "MgMn3Rh4", "space_group": "Pmmm", "property": "Bader charges", "method": {"name": "r²SCAN, with Bader's analysis of the density", "program": "our DFT code", "known_error": "In our tests on over 100 crystals, our DFT code's and VASP's mean charges of an element differed by 0.01 e in the median, and by about 0.3 e at most, in perchlorates, where our DFT code's match a calculation with all the electrons."}, "notes": ["Sites are numbered by element in the order of the structure's list, and are given only where an element's atoms differ by 0.05 e or more.", "A Bader charge is not an oxidation state: in a salt it's usually smaller, and in an alloy it also counts how the atoms share the space.", "Our own script averages the atoms' charges, and gives any maximum of the density on a bond between two like atoms of a non-metal or metalloid to those atoms.", "Electrons between the atoms, as in an electride, count as an atom's unless the density has a maximum there.", "The remaining notes are on the crystal's structure and ground state.", "r²SCAN can give a metal moments that are too large, or that the real one lacks, and can choose the wrong order.", "r²SCAN's large moments on Mn made several metals' volumes over 5% too large in our tests."], "structure": {"cell": {"a": 3.053, "b": 4.276, "c": 8.618}, "sites": [["Mg", "1a", 0, 0, 0], ["Mn", "1c", 0, 0, 0.5], ["Mn", "2r", 0, 0.5, 0.2507], ["Rh", "1f", 0.5, 0.5, 0], ["Rh", "1h", 0.5, 0.5, 0.5], ["Rh", "2s", 0.5, 0, 0.2537]], "relaxed_in": "r²SCAN", "starting_structure": "a calculated one from the Alexandria database"}, "values": {"mean_charges_e": {"Mg": 1.59, "Mn": 0.8, "Rh": -1.0}, "charges_of_unlike_sites_e": {"Mn1": 0.83, "Mn2": 0.78, "Rh1": -1.21, "Rh2": -0.8, "Rh3": -0.99}, "mean_basin_volumes_Å3": {"Mg": 4.9, "Mn": 10.6, "Rh": 19.0}}, "ground_state": {"method": "r²SCAN", "program": "our DFT code", "energy_above_hull_meV_per_atom": 0, "magnetic_order": "antiferromagnetic"}, "run_times": {"this_property": ["Our DFT code, r²SCAN single point with Bader charges (16 atoms, 396 k-points, spin-polarised): 42 s on 16 vCPUs (AMD EPYC)."]}}